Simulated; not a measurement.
{"formula": "Na2TlNpBr6", "space_group": "R3", "property": "electric field gradients and quadrupole couplings", "method": {"name": "r²SCAN+U (U = 1 eV on Np)", "program": "dft", "known_error": "In our tests on 74 crystals, none a known magnet or with a U, 83 quadrupole couplings lay typically 10% from the measured ones, but small ones can be far off, and in four salts with nearly degenerate d orbitals Fe's Mössbauer splittings were mostly 1.6 to 3 times too large."}, "notes": ["The gradients are for atoms at rest. Vzz is the tensor's principal value of largest size. A coupling is the size of eQVzz/h, for the isotope's tabulated quadrupole moment Q (Stone, IAEA, INDC(NDS)-0833, 2021). A site's number counts its element's sites in the structure's order.", "Spin–orbit coupling is left out, which can move the gradients at and beside Tl and Np. In our tests it moved some heavy elements' by next to nothing, and Bi's in Bi₂Se₃ by over half.", "We haven't compared a gradient at Tl with measurement, so the known error doesn't cover it.", "The gradients are those of the magnetic state, whose order, uneven filling of the orbitals or slight distortion can give a site a gradient or an asymmetry that the structure's symmetry forbids. Where it makes a site's atoms differ, the largest is given. An NQR line leaves out the hyperfine field of that order, which would split it.", "The remaining notes are on the crystal's structure and ground state.", "The ground state's moments on neptunium are the spins alone, without the orbital moments that spin–orbit coupling brings. The real moments on neptunium, and their order, may be quite different, or they may vanish.", "r²SCAN+U can choose the wrong magnetic order, or give one to a crystal that really has none."], "caution": "The crystal's structure or ground state is in some doubt; see the notes after the results.", "structure": {"cell": {"a": 7.575, "c": 20.817}, "sites": [["Na", "3a", 0, 0, 0], ["Na", "3a", 0, 0, 0.4874], ["Tl", "3a", 0, 0, 0.1985], ["Np", "3a", 0, 0, 0.6805], ["Br", "9b", -0.0044, 0.34, 0.4178], ["Br", "9b", 0.0178, 0.6108, 0.2551]], "relaxed_in": "r²SCAN+U (U = 1 eV on Np)", "starting_structure": "a calculated one from the Alexandria database"}, "values": {"sites": {"Na1": {"Vzz_1e21_V_per_m2": 0.027, "asymmetry": 0.0, "isotope": "23Na", "quadrupole_coupling_size_MHz": 0.068, "highest_NQR_line_MHz": 0.034}, "Na2": {"Vzz_1e21_V_per_m2": -0.028, "asymmetry": 0.0, "isotope": "23Na", "quadrupole_coupling_size_MHz": 0.07, "highest_NQR_line_MHz": 0.035}, "Tl": {"Vzz_1e21_V_per_m2": 4.46, "asymmetry": 0.0}, "Np": {"Vzz_1e21_V_per_m2": null}, "Br1": {"Vzz_1e21_V_per_m2": 7.47, "asymmetry": 0.72, "Vzz_axis": "towards a neighbouring Np", "isotope": "79Br", "quadrupole_coupling_size_MHz": 55.7, "highest_NQR_line_MHz": 30.2}, "Br2": {"Vzz_1e21_V_per_m2": 6.18, "asymmetry": 0.73, "Vzz_axis": "at 16° to its shortest bond (to Np)", "isotope": "79Br", "quadrupole_coupling_size_MHz": 46.1, "highest_NQR_line_MHz": 25.0}}}, "ground_state": {"method": "r²SCAN+U", "program": "dft", "energy_above_hull_meV_per_atom": 36, "magnetic_order": "ferromagnetic", "kind_of_order_is_decided_in_this_method": false}, "notes_on_the_results": {"notes": ["In 10²¹ V/m², Vzz comes out as −4.79 (asymmetry 0.00) at Np. That isn't given as a value, since the f shell may be partly filled, and this calculation can't be relied on for which of its orbitals are filled.", "By Löwdin's projections, Br1's p orbital along the axis of Vzz holds 1.77 electrons, and the two across it 1.87 each on average; Br2's p orbital along the axis of Vzz holds 1.76 electrons, and the two across it 1.86 each on average. These counts move charge from anions to cations, so they compare only between sites with like neighbours, and to about 0.03 electron. In our tests an imbalance of under 0.2 electron followed the gradient poorly.", "The remaining notes are on the crystal's structure and ground state.", "The magnetic order is undecided, since the lowest states are too close to rank with confidence. The spins lie 7.6 Å or more apart and hardly couple, so they would be paramagnetic at all but the lowest temperatures.", "The electrons with a U may settle in several states, and this is the lowest that a search found in this cell."]}, "run_times": {"this_property": ["r²SCAN+U single point with electric field gradients (10 atoms, 128 k-points, spin-polarised): 42 s on 16 vCPUs (Intel Xeon).", "r²SCAN+U single point (10 atoms, 128 k-points, spin-polarised): 14 s on 16 vCPUs (AMD EPYC).", "Together these used 15 vCPU-minutes."]}}